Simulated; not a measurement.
{"material": "P4/mmm NbRu(101) on Fm-3m ZrN(100)", "family": "joints between two conductors", "design": {"substrate": "ZrN", "film": "NbRu", "fit": 1}, "method": "One abrupt interface between two stoichiometric slabs in vacuum, at 0 K, with the film strained to the substrate. Indices are on the axes of each space group's standard setting. Each crystal was relaxed beforehand in r²SCAN+rVV10 in VASP. The learned potential PET-MAD ranked its faces and endings, and with D3 chose the arrangement, and but for magnetic metals and some other magnets set the film's thinning and inner displacements and each slab's far face, which DFT holds as they are. r²SCAN+rVV10 in our DFT code (PAW, 480 eV, dipole correction) relaxed up to 6 Å on each side of the interface, and the same atoms of each slab alone, for up to three pairs of endings. The values are those of the pair with the highest work of separation less the cost of its two cuts, which is the potential's less what the bare slabs gain in DFT.", "check_against_measurements": {"summary": "The works were compared with published values for 30 pairs. The 6 pairs of solid elements, whose values rest on estimated surface energies, were 0.27 J/m² off (root mean square), but the 24 of a metal on a carbide, nitride or boride, mostly measured as liquid drops and then raised by 28% (the median by which the solid metals' calculated surface energies exceed their liquids' measured surface tensions), were 1.3 J/m² too high on average, and their differences hardly beat predicting none (1.15 against 1.26 J/m²). The work functions of 41 faces, nearly all of elements, were 0.31 eV off, and 0.11 eV too low on average. Works between other compounds, and the distance, are unchecked. About a fifth of the library was added after this comparison: most of its magnets, ordered alloys and semimetals, every crystal of over 24 atoms, and those with Pr, Nd or a noble gas.", "properties": {"work of separation": {"bar": "missed, with an error in a change of 1.18 J/m², against a bar of 0.45 and 1.44 for predicting no change", "least_change_taken_as_resolved": "1.45 J/m²"}, "contact potential": {"bar": "missed, with an error in a change of 0.41 eV, against a bar of 0.30 and 0.82 for predicting no change", "least_change_taken_as_resolved": "0.45 eV"}}}, "warnings": ["Nothing tests how far the two crystals would react in time, or whether this interface could be grown. Other faces, endings or oxygen contents can give very different values."], "caution": "Some of these results are doubtful; see the notes after them.", "substrate": {"formula": "ZrN", "space_group": "Fm-3m", "lattice_lengths_A": [4.58, 4.58, 4.58], "face": "(100)", "cells_in_the_ending": 1, "outer_planes_before_relaxing": "ZrN, ZrN at 2.3 Å", "on_the_relaxed_bare_face": "each element's outermost atom lies at a depth of 0.0 Å for N and 0.2 Å for Zr", "bare_work_function_eV": 2.15}, "film": {"formula": "NbRu", "space_group": "P4/mmm", "lattice_lengths_A": [3.039, 3.039, 3.399], "face": "(101)", "cells_in_the_ending": 1, "outer_planes_before_relaxing": "NbRu, NbRu at 2.3 Å", "on_the_relaxed_bare_face": "each element's outermost atom lies at a depth of 0.0 Å for Nb and 0.2 Å for Ru", "note": "The lattice lengths are the unstrained crystal's, and the bare levels the strained film's.", "bare_work_function_eV": 4.5}, "fit": "3 cells of NbRu(101) on 4 of ZrN(100), with [10-1] along [001], in 42.0 Å² and 84 atoms; the film is strained by +0.5% and +0.5% in the plane and −0.5% along its normal", "values": {"work_of_separation_J_per_m2": 2.8, "shortest_distance_across_A": 2.22, "contact_potential_eV": 2.35}, "standard_errors": {}, "definitions": {"work_of_separation_J_per_m2": "The energy to part the interface into two relaxed slabs, with the film still strained.", "shortest_distance_across_A": "The shortest distance between an atom of the substrate and one of the film.", "contact_potential_eV": "The film's work function less the substrate's, on the bare faces that join."}, "search": ["the learned potential PET-MAD, with D3's dispersion, relaxed 32 placings, and has a work of separation of 3.04 J/m² for this one", "ZrN ends, before relaxing and in one cell of its face, in ZrN, ZrN at 2.3 Å", "NbRu ends, before relaxing and in one cell of its face, in NbRu, NbRu at 2.3 Å"], "other_endings": [], "bonding": "shortest distance across 2.22 Å (Ru–N, the film's atom first); contacts within 1.17 times their covalent radii and 0.7 Å of both atoms' shortest: Ru–N 2.4 per nm² at 2.22 Å, Nb–N 4.8 per nm² at 2.28 Å, Ru–Zr 4.8 per nm² at 2.73 Å, Nb–Zr 7.2 per nm² at 2.92–2.97 Å", "structure": {"cell_A": [[3.239, 3.239, 0.0], [-6.477, 6.477, 0.0], [0.0, 0.0, 38.4]], "symbols": "Zr N Zr N Zr N Zr N Zr N Zr N Zr N Zr N Zr N Zr N Zr N Zr N Zr N Zr N Zr N Zr N Zr N Zr N Zr N Zr N Zr N Zr N Zr N Zr N Nb Ru Nb Ru Nb Ru Nb Ru Nb Ru Nb Ru Nb Ru Nb Ru Nb Ru Nb Ru Nb Ru Nb Ru Nb Ru Nb Ru Nb Ru Nb Ru Nb Ru Nb Ru", "substrate_atoms": 48, "positions_from_the_learned_potential_A": [[-1.62, 4.86, 6.75], [-3.23, 6.48, 6.55], [-0.0, 6.48, 8.93], [-1.62, 4.86, 8.9], [-1.62, 4.86, 11.21], [-0.0, 3.24, 11.21], [-3.24, 3.24, 13.5], [-1.62, 4.86, 13.5], [-1.64, 4.87, 15.8], [-3.24, 3.24, 15.84], [-3.23, 3.23, 18.17], [-1.61, 4.85, 18.1], [-4.86, 4.86, 6.75], [-6.47, 6.48, 6.55], [-3.24, 6.48, 8.93], [-4.86, 4.86, 8.9], [-1.62, 8.1, 11.21], [-0.0, 6.48, 11.21], [-3.24, 6.48, 13.5], [-1.62, 8.1, 13.5], [-1.62, 8.1, 15.79], [-3.24, 6.48, 15.88], [-3.24, 6.47, 18.34], [-1.62, 8.09, 17.93], [-4.86, 8.1, 6.75], [0.0, 3.24, 6.55], [-3.24, 9.71, 8.93], [-4.86, 8.1, 8.9], [1.62, 1.62, 11.21], [-3.24, 6.48, 11.21], [0.0, 0.0, 13.5], [1.62, 1.62, 13.5], [-4.84, 8.08, 15.8], [-6.47, 6.48, 15.84], [-0.0, 0.01, 18.17], [1.61, 1.63, 18.1], [-1.62, 1.62, 6.75], [-3.23, 3.24, 6.55], [-0.0, 3.24, 8.93], [-1.62, 1.62, 8.9], [1.62, 4.86, 11.21], [3.24, 3.24, 11.21], [0.0, 3.24, 13.5], [1.62, 4.86, 13.5], [1.62, 4.86, 15.75], [0.0, 3.24, 15.79], [0.0, 3.24, 18.02], [-1.62, 1.62, 17.98], [-2.22, 3.17, 31.85], [-1.67, 5.88, 31.62], [-0.6, 4.79, 29.57], [-3.29, 4.25, 29.64], [-2.27, 3.12, 27.33], [-1.73, 5.82, 27.33], [-0.63, 4.72, 25.0], [-3.32, 4.13, 25.23], [-2.6, 2.68, 22.68], [-1.93, 5.22, 22.9], [-1.25, 4.5, 20.32], [-3.82, 3.83, 20.81], [-4.38, 5.33, 31.85], [-3.83, 8.04, 31.62], [-2.76, 6.95, 29.57], [-5.45, 6.41, 29.64], [-4.43, 5.28, 27.33], [-3.89, 7.98, 27.33], [-2.89, 6.82, 24.98], [-5.58, 6.39, 25.23], [-4.76, 4.95, 23.15], [-4.5, 7.78, 22.9], [-3.22, 6.5, 21.26], [-5.88, 5.89, 20.81], [-0.06, 1.02, 31.85], [0.49, 3.72, 31.62], [1.56, 2.63, 29.57], [-1.13, 2.1, 29.64], [-0.11, 0.96, 27.33], [0.43, 3.66, 27.33], [1.49, 2.6, 25.0], [-1.13, 2.1, 25.18], [-0.55, 0.64, 22.68], [-0.01, 3.22, 22.4], [1.27, 1.99, 20.32], [-1.62, 1.62, 20.22]], "relaxed_positions_A": [[-1.62, 4.86, 6.75], [-3.23, 6.48, 6.55], [-0.0, 6.48, 8.93], [-1.62, 4.86, 8.9], [-1.62, 4.86, 11.21], [0.0, 3.24, 11.21], [-3.24, 3.24, 13.5], [-1.62, 4.86, 13.5], [-1.63, 4.87, 15.8], [-3.24, 3.24, 15.86], [-3.26, 3.25, 18.2], [-1.6, 4.84, 18.11], [-4.86, 4.86, 6.75], [-6.47, 6.48, 6.55], [-3.24, 6.48, 8.93], [-4.86, 4.86, 8.9], [-1.62, 8.1, 11.21], [0.0, 6.48, 11.21], [-3.24, 6.48, 13.5], [-1.62, 8.1, 13.5], [-1.62, 8.09, 15.79], [-3.24, 6.48, 15.89], [-3.24, 6.47, 18.36], [-1.62, 8.09, 17.92], [-4.86, 8.1, 6.75], [0.0, 3.24, 6.55], [-3.24, 9.71, 8.93], [-4.86, 8.1, 8.9], [1.62, 1.62, 11.21], [-3.24, 6.48, 11.21], [0.0, 0.0, 13.5], [1.62, 1.62, 13.5], [-4.84, 8.08, 15.8], [-6.48, 6.47, 15.86], [0.01, -0.02, 18.2], [1.6, 1.64, 18.11], [-1.62, 1.62, 6.75], [-3.23, 3.24, 6.55], [-0.0, 3.24, 8.93], [-1.62, 1.62, 8.9], [1.62, 4.86, 11.21], [3.24, 3.24, 11.21], [0.0, 3.24, 13.5], [1.62, 4.86, 13.5], [1.62, 4.86, 15.76], [-0.0, 3.24, 15.82], [-0.0, 3.24, 18.05], [-1.62, 1.62, 17.99], [-2.2, 3.19, 31.87], [-1.66, 5.9, 31.64], [-0.59, 4.81, 29.58], [-3.28, 4.27, 29.66], [-2.25, 3.14, 27.34], [-1.71, 5.84, 27.34], [-0.62, 4.72, 25.02], [-3.31, 4.19, 25.28], [-2.59, 2.67, 22.73], [-1.9, 5.21, 22.91], [-1.29, 4.51, 20.34], [-3.83, 3.82, 20.8], [-4.36, 5.35, 31.87], [-3.82, 8.06, 31.64], [-2.75, 6.97, 29.58], [-5.44, 6.43, 29.66], [-4.41, 5.3, 27.34], [-3.87, 8.0, 27.34], [-2.84, 6.87, 24.93], [-5.52, 6.4, 25.28], [-4.76, 4.96, 23.11], [-4.5, 7.81, 22.91], [-3.24, 6.48, 21.33], [-5.89, 5.88, 20.8], [-0.04, 1.03, 31.87], [0.5, 3.74, 31.64], [1.57, 2.65, 29.58], [-1.12, 2.11, 29.66], [-0.09, 0.98, 27.34], [0.45, 3.68, 27.34], [1.49, 2.61, 25.02], [-1.14, 2.09, 25.23], [-0.57, 0.65, 22.73], [0.02, 3.26, 22.39], [1.27, 1.95, 20.34], [-1.61, 1.63, 20.21]], "largest_force_eV_per_A": 0.073}, "notes_on_the_results": {"warnings": ["In the joined cell, through much of the slab of NbRu, some distances between neighbours have changed by about 0.3 Å beyond any strain, so it may no longer have the structure that is named."]}, "run_times": ["structure search with the learned potential PET-MAD and D3 (84 atoms): 86 s on 16 vCPUs (AMD EPYC).", "r²SCAN+rVV10 relaxation of a slab in our DFT code, 3 runs (36 to 84 atoms): 57 to 149 s each on 16 vCPUs (AMD EPYC, Intel Xeon).", "r²SCAN+rVV10 single point of a slab in our DFT code, 3 runs (36 to 84 atoms): 37 to 197 s each on 16 vCPUs (AMD EPYC, Intel Xeon)."]}